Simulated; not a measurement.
{"formula": "ScGa2Br5", "space_group": "C2/c", "property": "refractive index and optical absorption", "method": {"name": "r²SCAN+rVV10 by independent particles, moved to HSE06's gap, without excitons, local fields, phonons or spin–orbit coupling", "program": "dft", "known_error": "In our tests on 54 crystals with direct gaps over 1.2 eV, it missed the refractive index measured below the gap by 3% on average, while Abbe numbers were about a quarter too high, and absorption near the edge was often only half the measured."}, "notes": ["The onsets share the error of HSE06's gap. In our tests on 31 oxides and halides of Zn, Cd, Ga, In, Ge, Sn or Sb, HSE06's gap was nearly always narrower than the measured one, by 0.55 eV on average.", "Coordinates of k are in the reciprocal axes of the conventional cell.", "The remaining notes are on the crystal's structure and ground state.", "The gap of a halide in r²SCAN+rVV10 is typically 25 to 35% too narrow, by our tests."], "caution": "The crystal's structure or ground state is in some doubt; see the notes after the results.", "values": {"refractive_index_at_long_wavelengths": 2.24, "electronic_permittivity": 5.0, "refractive_index_at_589_nm": 2.38, "refractive_index_at_589_nm_by_polarisation": {"at 14° from a": 2.33, "at 50° from c": 2.4, "along b": 2.4}, "birefringence_at_long_wavelengths": 0.051, "birefringence_at_589_nm": 0.076, "abbe_number": 11, "onset_of_direct_absorption_at_1_per_μm_eV": 3.0, "onset_above_band_gap_eV": 0.09, "onset_of_direct_absorption_at_10_per_μm_eV": 3.39, "direct_absorption_at_589_nm_per_μm": 0, "efficiency_of_an_ideal_solar_cell_0.5_μm_thick_by_direct_absorption_percent": 4.4}, "structure": {"cell": {"a": 17.83, "b": 6.589, "c": 9.694, "beta": 126.1}, "sites": [["Sc", "4a", 0, 0, 0], ["Ga", "8f", 0.1897, 0.5743, 0.3385], ["Br", "4e", 0, 0.8246, 0.25], ["Br", "8f", 0.079, 0.3253, 0.4908], ["Br", "8f", 0.1685, 0.151, 0.2297]], "relaxed_in": "r²SCAN+rVV10", "starting_structure": "a calculated one from the Alexandria database"}, "ground_state": {"method": "r²SCAN+rVV10", "program": "dft", "energy_above_hull_meV_per_atom": 87, "magnetic_order": "none"}, "notes_on_the_results": {"notes": ["Every transition is moved up by 0.64 eV, which makes the least direct gap 2.97 eV, as in HSE06. The band gap in HSE06 is 2.91 eV, and without phonons nothing is absorbed between the two.", "The transition across r²SCAN+rVV10's least direct gap, at the zone-boundary point k = (0.5, 0.5, 0), is weak: its Kane energy 2|p|²/m is 0.36 eV, as a mean over polarisations. The first transition at that point whose mean Kane energy is 1 eV or more lies 1.38 eV higher.", "Some polarisation reaches 1 per μm at 2.98 eV, and at 3.20 eV all of them do, a spread of 0.22 eV. The first polarisation lies at 60° from c and the last at 24° from a, 89° apart.", "Up to 10 eV, the mean ε₂, smoothed by 0.1 eV, has peaks of 2.9 at 3.5 eV, 6.3 at 4.9 eV and 8.4 at 6.1 eV.", "Sunlight (AM1.5G) offers 2.4 mA/cm² above the band gap of 2.91 eV, of which a film 500 nm thick on a mirror, with no reflection at its front, absorbs 1.8 by direct transitions. With only the radiative loss of a perfect absorber with that gap, a film's efficiency would be 4.4%.", "The remaining notes are on the crystal's structure and ground state.", "The crystal's relaxation moved far from the starting structure."]}, "run_times": {"this_property": ["HSE06 single point with band energies (16 atoms, 30 k-points, bands at 5 k-points): 40 s on 32 vCPUs (Intel Xeon).", "r²SCAN+rVV10 single point with independent-particle optics (16 atoms, 45 k-points, 164 bands, k·p interpolation between the k-points): 2.8 min on 4 vCPUs (Intel Xeon).", "r²SCAN+rVV10 single point with independent-particle optics (16 atoms, 45 k-points, 1 k-point for the optics, 40 empty bands): 12 s on 16 vCPUs (AMD EPYC).", "Together these used 36 vCPU-minutes."]}}